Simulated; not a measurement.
{"formula": "CuFeTeO6", "space_group": "P4_2nm", "property": "electronic permittivity and Born charges", "method": {"name": "HSE06 perturbation theory, with the ions held, on the structure from r²SCAN+U (U = 2.5 eV on Fe), in its magnetic order", "program": "dft", "known_error": "In our tests of HSE06 on 15 magnetic insulators, beside four in which it gave no value or didn't finish, the electronic permittivity was typically 6% from the measured one, and no crystal's mean error was much over 10%, except in two compounds of Eu, whose values were 20 and 51% too high."}, "notes": ["The indices and the reflectance, at normal incidence, hold well below the gap and above the vibrations, and the polarisability is by Clausius and Mossotti's relation. A single permittivity is a mean over directions, and the single index and the reflectance follow from the mean electronic permittivity. The principal indices are listed lowest first, and the birefringence is their spread.", "Tensors have x along a and y in the plane of a and b, and a Born tensor is that of the atom at its site's listed position, with a row for each direction of the field. An element's sites are numbered in the structure's order.", "The structure's stability wasn't tested in HSE06.", "The values leave out spin–orbit coupling.", "The remaining notes are on the crystal's structure and ground state.", "r²SCAN binds monovalent Cu in oxides too weakly against divalent Cu and the metal, by about 0.1 eV for each Cu atom in our test against measurement. So it makes Cu₂O unstable against CuO and Cu, though the real one is stable.", "r²SCAN+U can choose the wrong magnetic order, or give one to a crystal that really has none."], "caution": "Some of these results are doubtful; see the notes after them.", "structure": {"cell": {"a": 4.572, "c": 9.062}, "sites": [["Cu", "2a", 0, 0, 0], ["Fe", "2a", 0, 0, 0.3312], ["Te", "2a", 0, 0, 0.666], ["O", "4c", 0.1938, 0.1938, 0.5034], ["O", "4c", 0.1919, 0.1919, 0.8294], ["O", "4c", 0.2005, 0.2005, 0.1662]], "relaxed_in": "r²SCAN+U (U = 2.5 eV on Fe)", "starting_structure": "a calculated one from the Alexandria database"}, "values": {"electronic_permittivity": 7.35, "refractive_index": 2.71, "principal_refractive_indices": [2.623, 2.623, 2.882], "birefringence": 0.259, "reflectance_below_the_gap": 0.213, "electronic_polarisability_Å3_per_formula_unit": 15.4, "electronic_permittivity_tensor": [[6.88, 0, 0], [0, 6.88, 0], [0, 0, 8.3]], "born_charges_e": [{"site": "Cu", "mean": 3.14, "tensor": [[3.07, -0.92, 0], [-0.92, 3.07, 0], [0, 0, 3.27]]}, {"site": "Fe", "mean": 4.4, "tensor": [[4.11, -0.54, 0], [-0.54, 4.11, 0], [0, 0, 4.98]]}, {"site": "Te", "mean": 6.38, "tensor": [[6.12, -1.21, 0], [-1.21, 6.12, 0], [0, 0, 6.9]]}, {"site": "O1", "mean": -2.41, "tensor": [[-2.47, -1.28, 0.48], [-1.28, -2.47, 0.48], [-0.05, -0.05, -2.29]]}, {"site": "O2", "mean": -2.13, "tensor": [[-1.87, -0.61, 0.2], [-0.61, -1.87, 0.2], [0, 0, -2.66]]}, {"site": "O3", "mean": -2.42, "tensor": [[-2.31, -1.14, -0.01], [-1.14, -2.31, -0.01], [-0.33, -0.33, -2.63]]}]}, "ground_state": {"method": "r²SCAN+U", "program": "dft", "energy_above_hull_meV_per_atom": 2, "magnetic_order": "ferrimagnetic"}, "notes_on_the_results": {"notes": ["Where the gap without exact exchange is narrow or closed, as it is here, HSE06's electronic permittivity can be far off.", "The remaining notes are on the crystal's structure and ground state.", "The crystal has moments on Cu, which has no U, and in our tests on such compounds the gap in r²SCAN+U was typically a third of HSE06's."]}, "run_times": {"this_property": ["HSE06 single point (18 atoms, 75 k-points, spin-polarised): 60 s on 16 vCPUs (AMD EPYC).", "HSE06 DFPT permittivity and Born charges with their ground state (18 atoms, 75 k-points, further k-points of its own for the field's response, spin-polarised): 4.9 min on 32 vCPUs (AMD EPYC).", "Together these used 2.9 vCPU-hours."]}}